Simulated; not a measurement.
{"formula": "Cu3(SeO3)2I2", "space_group": "C2/m", "property": "band gap", "method": {"name": "HSE06, without phonons or spin–orbit coupling, but for the values that name the coupling", "program": "dft", "known_error": "In our tests on nine magnetic oxides of copper, HSE06's gap was always wider than the measured one, by 1.4 eV on average."}, "notes": ["Whether the gap is direct is judged in the zone of the magnetic cell, which is twice as large as the crystal's primitive cell and folds its bands.", "That is with the moments along c, and is only an estimate, since a magnet's band edges may be other states in the two methods.", "The remaining notes are on the crystal's structure and ground state.", "r²SCAN binds monovalent Cu in oxides too weakly against divalent Cu and the metal, by about 0.1 eV for each Cu atom in our test against measurement. So it makes Cu₂O unstable against CuO and Cu, though the real one is stable. r²SCAN binds monovalent Cu in halides too weakly against divalent Cu and the metal, by 0.3 to 0.5 eV for each Cu atom in our tests against measurement. So it makes the real CuCl, CuBr and CuI unstable, and halides with less Cu too stable.", "r²SCAN+rVV10 can choose the wrong magnetic order, or give one to a crystal that really has none."], "caution": "The crystal's structure or ground state is in some doubt; see the notes after the results.", "structure": {"cell": {"a": 8.999, "b": 6.193, "c": 8.89, "beta": 103.23}, "sites": [["Cu", "2a", 0, 0, 0], ["Cu", "4i", 0.3912, 0, 0.1266], ["Se", "4i", 0.1869, 0, 0.7827], ["I", "4i", 0.2712, 0, 0.3611], ["O", "4i", 0.3658, 0, 0.8902], ["O", "8j", 0.0988, 0.1913, 0.8818]], "relaxed_in": "r²SCAN+rVV10", "starting_structure": "a calculated one, made by putting other elements into a structure from the Materials Project or the Crystallography Open Database and relaxing it with the learned potential PET-OMat"}, "values": {"band_gap_eV": 2.13, "gap_type": "indirect", "least_direct_gap_eV": 2.31, "band_gap_with_spin_orbit_eV": 2.02, "sizes_of_the_largest_moments_within_atomic_spheres_μB": {"Cu": 0.71}}, "ground_state": {"method": "r²SCAN+rVV10", "program": "dft", "energy_above_hull_meV_per_atom": 13, "band_gap_eV": 0.6, "band_gap_with_spin_orbit_eV": 0.5, "magnetic_order": "antiferromagnetic"}, "notes_on_the_results": {"notes": ["The gap with spin–orbit coupling is HSE06's, less the 0.11 eV that the coupling takes from the gap in r²SCAN+rVV10 on this structure.", "The remaining notes are on the crystal's structure and ground state.", "The ground state's band edges weren't searched for again with spin–orbit coupling, so its gap with that may be too wide."]}, "run_times": {"this_property": ["HSE06 single point with band energies (26 atoms, 18 k-points, bands at 6 k-points, spin-polarised): 68 s on 32 vCPUs (Intel Xeon)."]}}